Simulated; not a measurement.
{"formula": "Lu3Mn3Ga2Si", "space_group": "P-62m", "property": "plasma frequency and Fermi velocity", "method": {"name": "r²SCAN", "program": "The DFT code and BoltzTraP2 26.3.1", "known_error": "In our tests on 28 metals, its plasma frequencies missed the measured ones by 13% in the median and were mostly too high, most of all in the magnets Fe and FeSn, at 1.7 and 2.6 times the measured."}, "notes": ["BoltzTraP2 interpolated the bands from 459 irreducible k-points. The sums over the Fermi surface are at 300 K, without spin–orbit coupling, averaged over magnetic domains. The plasma frequency is Drude's, unscreened. All electrons are taken to have one mean free path λ, which isn't calculated. Correlations that make electrons heavier are left out.", "These are the figures of the magnetic order that is given, and can change much with that order.", "The remaining notes are on the crystal's structure and ground state.", "r²SCAN can give a metal moments that are too large, or that the real one lacks, and can choose the wrong order.", "r²SCAN's large moments on Mn made several metals' volumes over 5% too large in our tests."], "caution": "The crystal's structure or ground state is in some doubt; see the notes after the results.", "structure": {"cell": {"a": 6.936, "c": 4.05}, "sites": [["Lu", "3f", 0.4168, 0, 0], ["Mn", "3g", 0.7682, 0, 0.5], ["Ga", "2d", "1/3", "2/3", 0.5], ["Si", "1a", 0, 0, 0]], "relaxed_in": "r²SCAN", "starting_structure": "a measured one from the Crystallography Open Database"}, "values": {"plasma_frequency_eV": 1.96, "rms_fermi_velocity_1e5_m_per_s": 2.58, "resistivity_times_mean_free_path_1e-16_ohm_m2": 35.6, "lowest_plasma_frequency_eV": 0.94, "highest_plasma_frequency_eV": 3.12, "resistivity_times_mean_free_path_along_best_axis_1e-16_ohm_m2": 14.4, "resistivity_times_mean_free_path_along_worst_axis_1e-16_ohm_m2": 133}, "ground_state": {"method": "r²SCAN", "program": "dft", "energy_above_hull_meV_per_atom": 14, "magnetic_order": "antiferromagnetic"}, "notes_on_the_results": {"notes": ["The plasma frequency is 0.94 eV in the ab plane and 3.12 along c, with a root mean square of 1.96. On their own k-mesh, these sums have 0.41 states per eV and atom at the Fermi level.", "The resistivity times λ is 133 × 10⁻¹⁶ Ω m² in the ab plane and 14.4 along c, with a harmonic mean of 35.6.", "The remaining notes are on the crystal's structure and ground state.", "A non-collinear magnetic order, of which none was calculated, is likely to be lower.", "In its magnetic order, a distortion strains the crystal by up to 0.4% and shifts atoms by up to 0.03 Å, which is averaged out in the structure that is given."]}, "run_times": {"this_property": ["r²SCAN single point with band energies, 8 runs (18 atoms, 252 k-points, spin-polarised): from 88 s (bands at 65 k-points) to 4.1 min (bands at 160 k-points) on 16 vCPUs (AMD EPYC), summing to 21 min.", "BoltzTraP2, band interpolation and Boltzmann transport, 3 runs (18 atoms, 20 bands): from 4 s (65 irreducible k-points) to 4 s (459 irreducible k-points) on 4 vCPUs (Intel Xeon), summing to 12 s.", "Together these used 5.6 vCPU-hours."]}}